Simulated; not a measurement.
{"formula": "SrIn2NpF8", "space_group": "Pmmm", "property": "electric field gradients and quadrupole couplings", "method": {"name": "r²SCAN+U (U = 1 eV on Np)", "program": "dft", "known_error": "In our tests on 74 crystals, none a known magnet or with a U, 83 quadrupole couplings lay typically 10% from the measured ones, but small ones can be far off, and in four salts with nearly degenerate d orbitals Fe's Mössbauer splittings were mostly 1.6 to 3 times too large."}, "notes": ["The gradients are for atoms at rest. Vzz is the tensor's principal value of largest size. A coupling is the size of eQVzz/h, for the isotope's tabulated quadrupole moment Q (Stone, IAEA, INDC(NDS)-0833, 2021). A site's number counts its element's sites in the structure's order.", "Spin–orbit coupling is left out, which can move the gradients at and beside In and Np. In our tests it moved some heavy elements' by next to nothing, and Bi's in Bi₂Se₃ by over half.", "The gradients are those of the magnetic state, whose order, uneven filling of the orbitals or slight distortion can give a site a gradient or an asymmetry that the structure's symmetry forbids. Where it makes a site's atoms differ, the largest is given. An NQR line leaves out the hyperfine field of that order, which would split it.", "The remaining notes are on the crystal's structure and ground state.", "The ground state's moments on neptunium are the spins alone, without the orbital moments that spin–orbit coupling brings. The real moments on neptunium, and their order, may be quite different, or they may vanish.", "r²SCAN+U can choose the wrong magnetic order, or give one to a crystal that really has none."], "caution": "The crystal's structure or ground state is in some doubt; see the notes after the results.", "structure": {"cell": {"a": 3.987, "b": 6.6, "c": 8.068}, "sites": [["Sr", "1a", 0, 0, 0], ["In", "2t", 0.5, 0.5, 0.2321], ["Np", "1c", 0, 0, 0.5], ["F", "2o", 0.5, 0.228, 0], ["F", "2p", 0.5, 0.1852, 0.5], ["F", "4u", 0, 0.1967, 0.2758]], "relaxed_in": "r²SCAN+U (U = 1 eV on Np)", "starting_structure": "a calculated one from the Alexandria database"}, "values": {"sites": {"Sr": {"Vzz_1e21_V_per_m2": -2.6, "asymmetry": 0.78, "isotope": "87Sr", "quadrupole_coupling_size_MHz": 19.2, "highest_NQR_line_MHz": 3.03}, "In": {"Vzz_1e21_V_per_m2": 3.74, "asymmetry": 0.45, "Vzz_axis": "along a", "isotope": "115In", "quadrupole_coupling_size_MHz": 69.7, "highest_NQR_line_MHz": 11.4}, "Np": {"Vzz_1e21_V_per_m2": null}, "F1": {"Vzz_1e21_V_per_m2": 1.29, "asymmetry": 0.29}, "F2": {"Vzz_1e21_V_per_m2": 4.6, "asymmetry": 0.6}, "F3": {"Vzz_1e21_V_per_m2": 4.05, "asymmetry": 0.32}}}, "ground_state": {"method": "r²SCAN+U", "program": "dft", "energy_above_hull_meV_per_atom": 144, "magnetic_order": "ferromagnetic", "kind_of_order_is_decided_in_this_method": false}, "notes_on_the_results": {"notes": ["In 10²¹ V/m², Vzz comes out as −21.2 (asymmetry 0.25) at Np. That isn't given as a value, since the f shell may be partly filled, and this calculation can't be relied on for which of its orbitals are filled.", "By Löwdin's projections, In's p orbital along the axis of Vzz holds 0.19 electrons, and the two across it 0.21 each on average. These counts move charge from anions to cations, so they compare only between sites with like neighbours, and to about 0.03 electron. In our tests an imbalance of under 0.2 electron followed the gradient poorly.", "The remaining notes are on the crystal's structure and ground state.", "The magnetic order is undecided, since the lowest states are too close to rank with confidence.", "The electrons with a U may settle in several states, and this is the lowest that a search found in this cell."]}, "run_times": {"this_property": ["r²SCAN+U single point with electric field gradients (12 atoms, 200 k-points, spin-polarised): 33 s on 16 vCPUs (Intel Xeon).", "r²SCAN+U single point (12 atoms, 200 k-points, spin-polarised): 35 s on 16 vCPUs (Intel Xeon).", "Together these used 18 vCPU-minutes."]}}